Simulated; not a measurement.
{"formula": "BaMg(CO3)2", "space_group": "R-3c", "property": "band gap", "method": {"name": "HSE06, without phonons or spin–orbit coupling, but for the values that name the coupling", "program": "dft"}, "values": {"band_gap_eV": 6.28, "gap_type": "direct", "valence_top_at": "Γ", "conduction_bottom_at": "Γ", "least_direct_gap_eV": 6.28, "band_gap_with_spin_orbit_eV": 6.29}, "structure": {"cell": {"a": 5.025, "c": 33.489}, "sites": [["Ba", "6a", 0, 0, 0.25], ["Mg", "6b", 0, 0, 0], ["C", "12c", 0, 0, 0.1306], ["O", "36f", 0.0418, 0.4821, 0.2962]], "relaxed_in": "r²SCAN", "starting_structure": "a calculated one from the Materials Project"}, "ground_state": {"method": "r²SCAN", "program": "dft", "energy_above_hull_meV_per_atom": 1, "band_gap_eV": 4.98, "magnetic_order": "none"}, "notes_on_the_results": {"notes": ["The gap with spin–orbit coupling is HSE06's, plus the 0.01 eV that the coupling adds to the gap in r²SCAN on this structure.", "The remaining notes are on the crystal's structure and ground state.", "The crystal's relaxation began in space group C2/c with 20 atoms in the primitive cell, and ended within 0.03 Å of the higher symmetry of space group R-3c."], "on_the_method": {"known_error": "In our tests on 19 crystals other than halides to which it gave over 6 eV, HSE06 missed the measured gap, mostly an edge of absorption, by 0.65 eV on average, and was usually too narrow."}}, "run_times": {"this_property": ["HSE06 single point with band energies (20 atoms, 30 k-points, bands at 4 k-points): 19 s on 16 vCPUs (AMD EPYC).", "r²SCAN+SOC single point with band energies (20 atoms, 36 k-points, with a search for the band edges over many further k-points): 12 s on 16 vCPUs (AMD EPYC).", "Together these used 8.3 vCPU-minutes.", "Of these, the runs added for a study of the band edges with spin–orbit coupling (methods run: r²SCAN+SOC) used 3.2 vCPU-minutes.", "A calculation may also rest on runs that weren't added for it."]}}